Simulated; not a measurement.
{"formula": "Nb9O21(PO4)", "space_group": "I-4", "property": "point defect", "of": {"defect": "interstitial Li"}, "method": {"name": "r²SCAN supercell at one k-point, searched from several starting structures in PBEsol, corrected for its size, and set against HSE06's band edges", "program": "VASP 6.6.1, with our DFT code for the band edges and the permittivity, and pydefect 0.10.1 for the correction"}, "notes": ["Only its likeliest places were calculated, so a lower one may have been missed. Only the nearest neighbours are listed, so longer bonds may be left out. In such a compound of Nb, HSE06's gap may be too wide as well as too narrow, and the levels' depths err with it. The edges' error also passes into the formation energies of charged states, and of those with a shallow or localised carrier.", "The remaining notes are on the crystal's structure and ground state.", "The gap in r²SCAN is typically 20 to 30% too narrow, by our tests."], "caution": "Some of these results are doubtful; see the notes after them.", "structure": {"cell": {"a": 15.671, "c": 3.823}, "sites": [["Nb", "2a", 0, 0, 0], ["Nb", "8g", 0.1093, 0.2181, -0.0068], ["Nb", "8g", 0.1131, 0.6709, -0.0036], ["P", "2c", 0, 0.5, 0.25], ["O", "2b", 0, 0, 0.5], ["O", "8g", 0.0106, 0.7198, -0.0097], ["O", "8g", 0.0508, 0.4352, 0.469], ["O", "8g", 0.053, 0.116, -0.0023], ["O", "8g", 0.1128, 0.252, 0.4912], ["O", "8g", 0.1554, 0.3553, -0.0095], ["O", "8g", 0.1753, 0.7799, 0.0175]], "relaxed_in": "r²SCAN", "starting_structure": "a measured one from the Crystallography Open Database"}, "values": {"host_band_gap_eV": 3.69, "stable_charges": [1, 0], "further_charges_may_be_stable": true, "transition_levels": [{"charges": "+1/0", "above_valence_band_eV": null, "below_conduction_band_eV": null}], "formation_energy_with_fermi_level_at_valence_band_top_eV": {"+1": -3.03, "0": null}, "formation_energy_with_fermi_level_in_mid_gap_eV": -1.19, "growth_for_these_energies": {"favours_the_defect": "most", "chemical_potentials_from_elements_at_0_K_eV": {"Li": -2.3}, "in_equilibrium_with": ["solid NbP from the Materials Project", "solid LiNb₃O₈ from the Materials Project", "solid Li₃PO₄ from the Materials Project"]}, "unpaired_electrons": {"+1": 0, "0": 1}}, "ground_state": {"method": "r²SCAN", "program": "our DFT code", "energy_above_hull_meV_per_atom": 0, "magnetic_order": "none"}, "notes_on_the_results": {"notes": ["By its imaginary polar vibration the perfect crystal would distort at 0 K, and these numbers are for the undistorted form.", "Charges from +1 to −1 were calculated, in a supercell of 105 atoms whose images lie 11.5 Å apart. There, at one mean-value k-point, away from Γ, VASP relaxed four defect structures with PBEsol, and then, with r²SCAN, the best at each charge that the defect held. A relaxation stops, often at its first step in the second functional, once it is predicted to gain under 4 meV more in the first or 8 meV in the second, and that gain is counted. One that runs out of steps may have up to 50 meV left. The size correction (after Kumagai and Oba) uses a static permittivity taken as 49 to over 200 by axis. In our DFT code's perturbation theory with r²SCAN a polar vibration is imaginary, at 150i cm⁻¹, so the crystal has no static permittivity of its own, and that vibration is taken as real and very soft.", "Aligned by the mean electrostatic potential, HSE06's valence-band top lies 0.72 eV below r²SCAN's, and its conduction-band bottom 0.31 eV above r²SCAN's, whose gap is 2.65 eV with the supercell's settings. Unless it is said below, a deep level stays put while those edges move, so its depth changes by that edge's shift.", "It isn't known whether the defect can turn negative.", "At a charge of +1, it has 3 O at 1.98 to 2.07 Å. At a charge of 0 the defect has the localised electron. 31% of its orbital is on one Nb, with 40% in all on four more Nb nearby. The first Nb's 6 bonds to O, of 1.85 to 2.09 Å, change by between −0.01 and +0.03 Å.", "From its element at 0 K, whatever else that would form, it costs 2.30 eV less.", "The following capture's numbers are only for information, and aren't settled, since the energy of one of its two charges isn't. At a charge of 0 the defect can capture a hole from the valence-band top, which frees 3.43 eV. The atoms then move, by 1.5 amu^½ Å in mass-weighted distance, and give 0.44 eV to phonons, so the emission peaks at 2.99 eV. Of that relaxation, 0.30 eV is the correction for the cell's size, mostly for the ions' polarisation beyond it. The motion and its forces are only those within the cell. By the forces that set off that motion, the phonons' mean energy is 86 meV, and so the Huang–Rhys factor is 5.1. That makes the band 0.46 eV wide at half its height in the cold, and 0.48 eV at 300 K. The two states' parabolas cross 5.1 eV up, which is the classical barrier to capture without light. Any error in HSE06's gap passes into these energies.", "At a charge of 0 the electron is loosely trapped. In our tests such ones came out up to 1.1 eV deeper than in HSE06, so that charge's energy and levels aren't settled.", "These numbers aren't settled, and are only for information. With the Fermi level at the valence-band top, the formation energy came out at 0.40 eV at a charge of 0. A localised carrier's energy is from an orbital of the distorted cell without it, and moves with its band edge from r²SCAN to HSE06. Counted from the valence-band top, the runs put the level (+1/0) at 3.43 eV.", "O₂ is taken as no richer than at 1000 K and 1 bar, and all else is at 0 K. With the Fermi level less than 3.03 eV above the valence-band top its energy is below zero, so it would form until it had pushed the Fermi level back.", "Another form of this crystal is 1 meV per atom lower, so this one may be unstable to a distortion that this supercell can't hold."], "on_the_method": {"known_error": "This sort of defect wasn't checked systematically, but donors' levels deeper than 0.1 eV were 0.4 eV from measured ones on average, and anion vacancies' 0.6 eV; formation energies were 0.5 eV off for Schottky and Frenkel pairs, nearly all in halides, and a like calculation of neutral oxygen vacancies was 0.8 eV off."}}, "run_times": {"this_property": ["Our DFT code, r²SCAN single point (35 atoms, 24 k-points): 21 s on 4 vCPUs (AMD EPYC).", "Our DFT code, HSE06 single point with band energies (35 atoms, 24 k-points, bands at 4 k-points): 5.2 min on 16 vCPUs (AMD EPYC).", "Our DFT code, r²SCAN single point with band energies (35 atoms, 40 k-points, bands at 4 k-points): 15 s on 16 vCPUs (AMD EPYC).", "Our DFT code, r²SCAN DFPT Γ-point phonons, permittivity and Born charges with their ground state (35 atoms, 40 k-points, further k-points of its own for the field's response): 3.6 min on 16 vCPUs (AMD EPYC).", "pydefect, finite-size charge corrections, 10 runs: 3 to 4 s each on 4 vCPUs (AMD EPYC), summing to 32 s.", "Its runs, timed or not, include those on the perfect crystal, and any on an element, but not those behind its hull of competing phases."]}}